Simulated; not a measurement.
{"material": "amorphous SiO₂/largely crystalline HfO₂ with an oxide layer of 75% Mg and 25% La", "family": "dipole layers between amorphous silica and largely crystalline hafnia", "design": {"dopant": "La", "codopant": "Mg", "share": 75}, "added_cations_1e14_per_cm2": {"La": 1.81, "Mg": 5.44}, "method": "Learned potentials made this structure. NEP89 quenched the two films, and PET-MAD relaxed them, and then, with every mass set to 25 u, melted the middle of the stack at 5000 K, held it at 3200 K for 4.5 ps, cooled it to 1400 K in 9 ps and then to 100 K, and relaxed it. r²SCAN at 500 eV (PAW, Γ point, dipole correction) then relaxed it for up to 12 steps, towards 0.12 eV/Å. Atoms tagged 0 stayed where the potentials put them, and those tagged 2 moved as one body. The undoped stacks' and crystalline oxides' values were calculated beforehand in the DFT code, with the same PAW files. A threshold shift is the vacuum step of a blank, which is the same stack with a layer of HfO₂, less this stack's.", "check_against_measurements": "This method missed its check: for six elements, differences between mean shifts were 0.32 V off, where 0.25 was allowed and predicting no change gives 0.44. That supports a large change's direction, and not its size. The other quantities are unchecked.", "limits": "There is no silicon channel, gate metal or fixed charge, and the layer was put at the interface by hand. The potentials have no explicit long-range electrostatics. PET-MAD's energies favour large dipoles more than r²SCAN's do, so it probably exaggerates differences between layers. The slab's free faces can set its gap. The melt's height is fixed by an assumed volume for each oxide, which the added thickness mostly repeats.", "note": "This is one small glass. Its step scatters from glass to glass by 0.6 to 1.2 V, depending on the layer, so only the mean of many is a prediction. A state's shares are as the DFT code divides it among the atoms, and another division would give other shares.", "zero_of_the_shifts": "The blank only adds HfO₂ to HfO₂, which should shift nothing, yet its vacuum step lies 0.26 ± 0.05 V from that of the stack with no layer, for an unknown cause. So the zero of these shifts is unsure by about that much, and those from the blank were mostly more negative than the measured ones.", "threshold_shift_of_all_cells_V": {"mean": -0.414, "standard_error": 0.083, "cells": 127, "mean_from_the_stack_with_no_layer": -0.152}, "r2SCAN": {"vacuum_step_hafnia_less_silica_eV": -0.674, "slab_gap_eV": 4.355, "highest_filled_state_shares": {"O": 0.93, "Si": 0.01, "Hf": 0.01, "La": 0.02, "Mg": 0.03}, "lowest_empty_state_shares": {"O": 0.44, "Si": 0.04, "Hf": 0.49, "La": 0.01, "Mg": 0.02}, "threshold_shift_V": -0.944, "largest_force_left_eV_per_angstrom": 0.07, "dopants": {"La": {"effective_coordination_number": 4.63, "oxygen_bond_angstrom": 2.36, "share_of_its_oxygens_on_Si": 0.6, "share_of_its_oxygens_on_Hf": 0.5}, "Mg": {"effective_coordination_number": 4.14, "oxygen_bond_angstrom": 1.992, "share_of_its_oxygens_on_Si": 0.54, "share_of_its_oxygens_on_Hf": 0.62}}, "Si_O_Si_bridges": 40, "oxygens_on_one_Si": 17, "O_O_bonds": 0}, "structure_from_the_learned_potentials": {"cell_angstrom": [10.5, 10.5, 29.0], "elements": "O O O O O O Si Si O Si Si O Si Si O O O Si O O O O O Si O Si O O O O O O Si O O Si Si Si O Si O O O O Si O O O Si O O Si Si Si O Si O O O Si O Si O O O Si O O O Si O O O Hf O Hf O O Hf O O O O O Hf Hf O O O O O O Hf O Hf O O O O Hf O O O O O O Hf Hf Hf Hf O O Hf O O O Hf Hf O O O Hf O O O Hf Hf Hf O Hf O O O Hf Hf O O Hf O O O O O Hf O O La Mg Mg Mg O La O Mg Mg O Mg O O O O", "tags": "01001011010111000000111110000110010111011001010100001110001000111111111121122112221212221211211211112221111212112222212221212222212112111211211111111111111111111", "positions_angstrom": [[6.141, 8.973, 7.652], [3.091, 1.374, 12.977], [9.391, 1.949, 9.411], [10.166, 5.298, 6.605], [1.015, 7.754, 10.168], [6.963, 2.756, 8.764], [8.351, 3.202, 9.537], [0.289, 2.328, 14.825], [1.742, 6.793, 5.833], [4.819, 8.791, 10.749], [8.683, 5.002, 7.212], [8.592, 0.241, 11.443], [1.154, 6.285, 10.856], [1.418, 0.321, 16.671], [5.403, 3.307, 6.806], [3.148, 7.397, 8.01], [1.824, 9.548, 8.334], [3.17, 6.574, 6.606], [3.683, 3.306, 8.784], [4.172, 9.455, 9.401], [7.747, 8.18, 11.694], [5.877, 9.974, 11.369], [10.281, 5.726, 11.397], [2.964, 4.088, 10.104], [5.396, 7.348, 10.358], [0.199, 6.823, 6.356], [8.494, 9.266, 6.928], [4.538, 7.1, 5.877], [6.724, 8.22, 5.356], [2.379, 3.043, 11.18], [3.959, 6.441, 13.91], [7.877, 6.436, 6.99], [0.592, 8.653, 8.922], [1.829, 5.208, 9.787], [10.077, 9.801, 9.405], [9.029, 0.415, 9.87], [3.053, 7.551, 13.063], [6.404, 10.378, 14.88], [7.638, 0.006, 9.166], [6.98, 3.857, 12.098], [6.817, 1.314, 15.502], [3.407, 5.007, 6.857], [8.854, 4.558, 8.785], [2.129, 6.613, 12.124], [5.357, 8.448, 6.294], [5.86, 2.728, 12.427], [4.016, 9.436, 6.636], [5.349, 8.218, 18.586], [8.147, 7.855, 6.146], [7.968, 3.675, 6.526], [6.979, 1.038, 6.818], [7.304, 10.127, 7.639], [2.356, 2.798, 12.791], [5.381, 5.737, 10.271], [4.992, 0.064, 14.147], [4.506, 4.257, 7.773], [0.11, 7.644, 7.758], [5.345, 5.358, 8.686], [7.489, 4.427, 13.522], [3.329, 9.028, 8.085], [9.567, 7.525, 5.378], [6.842, 2.643, 7.154], [8.148, 3.284, 11.127], [9.469, 1.409, 14.696], [3.861, 8.578, 12.042], [7.447, 9.682, 11.977], [4.11, 4.954, 10.873], [2.336, 8.524, 14.141], [6.592, 5.207, 11.197], [3.066, 5.253, 14.663], [0.836, 2.876, 13.391], [10.31, 3.466, 15.917], [10.361, 3.537, 23.642], [3.623, 9.36, 18.268], [10.422, 2.475, 19.75], [10.359, 10.228, 22.117], [5.109, 9.109, 21.829], [8.291, 8.001, 18.396], [8.787, 6.386, 19.528], [5.109, 6.387, 21.63], [5.11, 3.858, 21.82], [6.857, 3.538, 23.639], [9.461, 6.419, 15.142], [8.609, 9.113, 21.824], [5.087, 1.513, 19.469], [6.859, 4.976, 22.11], [10.362, 6.344, 23.582], [10.357, 1.094, 23.594], [6.925, 10.466, 19.913], [1.608, 9.108, 21.825], [3.237, 5.214, 19.94], [7.1, 5.339, 19.95], [1.608, 7.635, 23.214], [3.184, 2.472, 19.306], [3.619, 4.194, 18.112], [8.61, 3.863, 21.828], [1.015, 1.711, 17.58], [2.936, 10.163, 16.424], [5.192, 2.855, 17.812], [6.814, 9.393, 18.031], [5.117, 1.137, 21.633], [8.609, 6.39, 21.627], [3.356, 8.784, 23.644], [1.549, 10.01, 18.316], [2.98, 7.697, 19.151], [3.442, 0.005, 19.952], [6.838, 4.086, 18.288], [1.609, 2.389, 23.218], [10.154, 9.022, 18.338], [5.108, 7.637, 23.216], [3.751, 4.589, 15.988], [7.042, 4.211, 16.265], [10.361, 4.974, 22.11], [3.36, 6.341, 23.586], [1.614, 6.385, 21.628], [10.357, 8.785, 23.641], [3.359, 10.222, 22.116], [0.57, 7.54, 15.332], [6.858, 6.344, 23.585], [6.86, 8.786, 23.642], [8.61, 1.142, 21.633], [1.545, 1.204, 19.556], [1.611, 3.856, 21.824], [10.374, 5.09, 19.924], [3.36, 3.535, 23.641], [3.36, 4.974, 22.111], [8.608, 7.64, 23.212], [5.111, 2.39, 23.215], [3.362, 1.093, 23.585], [8.564, 1.34, 19.558], [1.605, 1.135, 21.636], [8.88, 5.137, 17.887], [0.181, 9.746, 16.223], [6.859, 10.228, 22.118], [10.407, 3.705, 18.142], [10.426, 7.686, 19.853], [5.21, 5.348, 18.241], [8.61, 2.39, 23.219], [8.634, 0.065, 17.864], [10.224, 10.44, 19.972], [6.864, 1.095, 23.593], [1.62, 4.798, 17.964], [6.826, 2.559, 19.765], [1.514, 6.406, 19.361], [6.663, 9.266, 16.006], [8.564, 2.647, 17.95], [5.627, 3.273, 14.942], [4.924, 1.027, 12.397], [3.028, 10.41, 14.418], [8.788, 4.832, 15.827], [10.136, 8.397, 13.742], [8.842, 6.557, 12.848], [3.177, 3.959, 13.622], [8.508, 1.495, 16.406], [4.767, 6.654, 19.64], [5.183, 0.209, 17.964], [9.507, 10.072, 14.222], [1.489, 1.242, 15.226], [0.664, 7.444, 17.442], [1.638, 5.893, 14.939], [7.478, 10.039, 13.608]]}, "structure_after_r2SCAN": {"cell_angstrom": [10.5, 10.5, 29.0], "elements": "O O O O O O Si Si O Si Si O Si Si O O O Si O O O O O Si O Si O O O O O O Si O O Si Si Si O Si O O O O Si O O O Si O O Si Si Si O Si O O O Si O Si O O O Si O O O Si O O O Hf O Hf O O Hf O O O O O Hf Hf O O O O O O Hf O Hf O O O O Hf O O O O O O Hf Hf Hf Hf O O Hf O O O Hf Hf O O O Hf O O O Hf Hf Hf O Hf O O O Hf Hf O O Hf O O O O O Hf O O La Mg Mg Mg O La O Mg Mg O Mg O O O O", "tags": "01001011010111000000111110000110010111011001010100001110001000111111111121122112221212221211211211112221111212112222212221212222212112111211211111111111111111111", "positions_angstrom": [[6.141, 8.973, 7.652], [3.02, 1.3, 12.776], [9.391, 1.949, 9.411], [10.166, 5.298, 6.605], [1.027, 7.761, 10.158], [6.963, 2.756, 8.764], [8.353, 3.2, 9.535], [0.163, 2.232, 14.582], [1.742, 6.793, 5.833], [4.806, 8.75, 10.728], [8.683, 5.002, 7.212], [8.575, 0.257, 11.432], [1.135, 6.258, 10.769], [1.298, 0.224, 16.442], [5.403, 3.307, 6.806], [3.148, 7.397, 8.01], [1.824, 9.548, 8.334], [3.17, 6.574, 6.606], [3.683, 3.306, 8.784], [4.172, 9.455, 9.401], [7.772, 8.193, 11.408], [5.858, 9.947, 11.307], [10.259, 5.678, 11.266], [2.927, 4.093, 10.045], [5.362, 7.304, 10.344], [0.199, 6.823, 6.356], [8.494, 9.266, 6.928], [4.538, 7.1, 5.877], [6.724, 8.22, 5.356], [2.267, 3.018, 11.032], [3.92, 6.347, 13.821], [7.877, 6.436, 6.99], [0.592, 8.653, 8.922], [1.838, 5.235, 9.671], [10.077, 9.801, 9.405], [9.034, 0.419, 9.867], [3.02, 7.46, 12.981], [6.327, 10.215, 14.722], [7.638, 0.006, 9.166], [6.984, 3.816, 12.125], [6.783, 1.101, 15.406], [3.407, 5.007, 6.857], [8.854, 4.558, 8.785], [2.138, 6.517, 12.02], [5.357, 8.448, 6.294], [5.848, 2.7, 12.426], [4.016, 9.436, 6.636], [5.23, 8.1, 18.366], [8.147, 7.855, 6.146], [7.968, 3.675, 6.526], [6.979, 1.038, 6.818], [7.304, 10.127, 7.639], [2.268, 2.721, 12.623], [5.358, 5.694, 10.284], [4.932, 0.058, 13.992], [4.506, 4.257, 7.773], [0.11, 7.644, 7.758], [5.345, 5.358, 8.686], [7.607, 4.379, 13.492], [3.329, 9.028, 8.085], [9.567, 7.525, 5.378], [6.842, 2.643, 7.154], [8.123, 3.264, 11.114], [9.364, 1.299, 14.423], [3.842, 8.532, 12.013], [7.438, 9.643, 11.853], [4.082, 4.901, 10.859], [2.264, 8.415, 14.036], [6.552, 5.181, 11.25], [2.992, 5.144, 14.496], [0.74, 2.805, 13.178], [10.134, 3.347, 15.671], [10.23, 3.427, 23.398], [3.501, 9.241, 18.036], [10.299, 2.383, 19.498], [10.228, 10.118, 21.872], [4.979, 9.0, 21.585], [8.17, 7.907, 18.176], [8.642, 6.278, 19.278], [4.978, 6.278, 21.386], [4.979, 3.748, 21.576], [6.726, 3.428, 23.395], [9.355, 6.322, 14.973], [8.478, 9.003, 21.579], [4.961, 1.38, 19.235], [6.728, 4.866, 21.866], [10.231, 6.234, 23.337], [10.226, 0.984, 23.349], [6.793, 10.357, 19.672], [1.477, 8.998, 21.58], [3.094, 5.107, 19.714], [6.966, 5.238, 19.717], [1.478, 7.526, 22.969], [3.056, 2.353, 19.1], [3.464, 4.073, 17.927], [8.479, 3.753, 21.583], [0.875, 1.613, 17.334], [2.83, 10.102, 16.198], [5.037, 2.722, 17.569], [6.686, 9.271, 17.8], [4.986, 1.027, 21.388], [8.478, 6.28, 21.383], [3.225, 8.674, 23.399], [1.421, 9.924, 18.07], [2.857, 7.599, 18.95], [3.319, -0.118, 19.709], [6.702, 3.975, 18.069], [1.478, 2.279, 22.974], [10.027, 8.927, 18.128], [4.978, 7.527, 22.972], [3.618, 4.446, 15.825], [6.868, 4.017, 16.059], [10.23, 4.864, 21.866], [3.229, 6.231, 23.341], [1.483, 6.275, 21.383], [10.227, 8.675, 23.396], [3.228, 10.112, 21.871], [0.475, 7.395, 15.148], [6.728, 6.234, 23.34], [6.729, 8.676, 23.398], [8.479, 1.032, 21.388], [1.408, 1.116, 19.316], [1.48, 3.746, 21.579], [10.234, 4.993, 19.671], [3.23, 3.425, 23.396], [3.229, 4.864, 21.866], [8.478, 7.53, 22.968], [4.98, 2.28, 22.97], [3.231, 0.983, 23.34], [8.439, 1.233, 19.319], [1.474, 1.026, 21.391], [8.705, 5.043, 17.638], [0.058, 9.654, 15.975], [6.729, 10.118, 21.873], [10.242, 3.643, 17.893], [10.295, 7.581, 19.616], [5.064, 5.215, 18.029], [8.479, 2.28, 22.975], [8.522, -0.045, 17.626], [10.102, 10.336, 19.733], [6.733, 0.985, 23.348], [1.484, 4.695, 17.73], [6.689, 2.442, 19.525], [1.384, 6.313, 19.123], [6.46, 9.035, 15.791], [8.438, 2.547, 17.738], [5.382, 2.951, 14.944], [4.882, 1.021, 12.237], [2.948, 10.313, 14.201], [8.538, 4.673, 15.387], [10.101, 8.281, 13.525], [8.754, 6.546, 12.655], [3.107, 3.853, 13.46], [8.488, 1.417, 16.188], [4.631, 6.544, 19.407], [5.055, 0.088, 17.723], [9.501, 9.945, 14.086], [1.372, 1.154, 14.991], [0.592, 7.363, 17.233], [1.553, 5.766, 14.74], [7.428, 9.844, 13.498]]}, "run_times": ["melt and quench of 2 cells with the learned potential PET-MAD, 64 runs (161 atoms): 1,964 to 5,217 s each on 4 vCPUs (AMD EPYC, Intel Xeon).", "r²SCAN relaxation, 127 runs (161 atoms): 102 to 968 s each on 16 vCPUs (AMD EPYC, Intel Xeon).", "HSE06 single point, 4 runs (161 atoms): 380 to 702 s each on 16 vCPUs (AMD EPYC, Intel Xeon)."]}